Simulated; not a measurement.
{"formula": "Y2GeMoO8", "space_group": "I-4", "property": "electronic permittivity and Born charges", "method": {"name": "HSE06 perturbation theory, with the ions held, on the structure from r²SCAN", "program": "dft", "known_error": "In our tests of HSE06 on 19 crystals without moments, the electronic permittivity was typically 2% from the measured one, and at worst 35% too low."}, "notes": ["The indices and the reflectance, at normal incidence, hold well below the gap and above the vibrations, and the polarisability is by Clausius and Mossotti's relation. A single permittivity is a mean over directions, and the single index and the reflectance follow from the mean electronic permittivity. The principal indices are listed lowest first, and the birefringence is their spread.", "Tensors have x along a and y in the plane of a and b, and a Born tensor is that of the atom at its site's listed position, with a row for each direction of the field. An element's sites are numbered in the structure's order.", "The structure's stability wasn't tested in HSE06.", "The remaining notes are on the crystal's structure and ground state.", "The gap in r²SCAN is typically 20 to 30% too narrow, by our tests."], "values": {"electronic_permittivity": 4.11, "refractive_index": 2.03, "principal_refractive_indices": [1.979, 2.05, 2.05], "birefringence": 0.071, "reflectance_below_the_gap": 0.115, "electronic_polarisability_Å3_per_formula_unit": 17.4, "electronic_permittivity_tensor": [[4.2, 0, 0], [0, 4.2, 0], [0, 0, 3.92]], "born_charges_e": [{"site": "Y1", "mean": 4.2, "tensor": [[4.1, -0.4, 0], [0.4, 4.1, 0], [0, 0, 4.39]]}, {"site": "Y2", "mean": 4.16, "tensor": [[4.47, 0.14, 0], [-0.14, 4.47, 0], [0, 0, 3.53]]}, {"site": "Ge", "mean": 3.56, "tensor": [[3.47, 0.12, 0], [-0.12, 3.47, 0], [0, 0, 3.74]]}, {"site": "Mo", "mean": 5.66, "tensor": [[6.1, 0.19, 0], [-0.19, 6.1, 0], [0, 0, 4.79]]}, {"site": "O1", "mean": -2.2, "tensor": [[-1.9, 1.04, -0.35], [1.02, -2.84, 1.0], [-0.26, 0.88, -1.87]]}, {"site": "O2", "mean": -2.19, "tensor": [[-2.12, 0.34, 0.2], [0.37, -2.21, -0.19], [0.1, -0.38, -2.24]]}]}, "structure": {"cell": {"a": 5.093, "c": 11.037}, "sites": [["Y", "2a", 0, 0, 0], ["Y", "2c", 0, 0.5, 0.25], ["Ge", "2b", 0, 0, 0.5], ["Mo", "2d", 0, 0.5, 0.75], ["O", "8g", 0.1559, 0.2418, 0.8318], ["O", "8g", 0.1671, 0.7575, 0.4134]], "relaxed_in": "r²SCAN", "starting_structure": "a guess, made by putting other elements into another crystal's structure, and relaxing or resizing it with learned potentials"}, "ground_state": {"method": "r²SCAN", "program": "dft", "energy_above_hull_meV_per_atom": 0, "magnetic_order": "none"}, "run_times": {"this_property": ["HSE06 single point (12 atoms, 32 k-points): 12 s on 16 vCPUs (AMD EPYC).", "HSE06 DFPT permittivity and Born charges with their ground state (12 atoms, 32 k-points, further k-points of its own for the field's response): 36 s on 16 vCPUs (AMD EPYC).", "Together these used 13 vCPU-minutes."]}}